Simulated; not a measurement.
{"material": "amorphous Y₄₄Zr₃₆Ta₂₀ oxide", "family": "amorphous high-κ oxides", "design": {"base": "Y", "second": "Zr", "second_percent": 36, "third": "Ta", "third_percent": 20, "fourth": null, "fourth_percent": 0, "nitrogen": 0}, "nominal_atomic_percent": {"O": 65.28, "Ta": 6.94, "Y": 15.28, "Zr": 12.5}, "method": "One cell of this glass, which learned potentials quenched from the melt and DFT then relaxed. One cell's values scatter about the glass's. Springs kept the hot anions from pairing. So fast a quench leaves more disorder than a real glass has, and the composition may really crystallise or unmix. VASP then calculated the cells in r²SCAN+rVV10 at one k-point, without spin. A cell counts as relaxed if no force is over 0.15 eV/Å. A learned potential proposes how the ions follow a strain or a field, and directions in which it slides are pinned. That can leave one cell's modulus a fifth too high. The moduli are Voigt's averages, an upper bound. Neighbours are counted within 1.32 times the cation's usual distance to its three nearest anions, and their means are over the cations. The mean bond length averages each kind of bond's median. The formation energy is from the elements' crystals and molecules, whose runs had their own cutoff and k-meshes, with no correction. The electrons' responses are plain r²SCAN's. The spectrum is of independent electrons on a finer mesh, with the empty bands raised by HSE06's shift. Tauc's line is fitted where α is 30,000 to 200,000 per cm, and no gap is given where it ends well below the cells' lowest transitions. The index is at 633 nm, from ε∞ in a finite field, with that spectrum's dispersion.", "check_against_measurements": {"summary": "Against measurements on dense films and bulk glasses of oxides and oxynitrides, this method's mean error, and its root-mean-square error in a change, were: density 1% low and 5% (45 cases); Young's modulus 18% low and 21% (29 cases); index 1% high and 3% (34 cases); dielectric constant κ 3% low and 37% (76 cases); Tauc gap 13% low and 23% (31 cases, and 1 with no value). Over amorphous materials of all sorts, they were 1% high and 2% for 50 bond lengths, and 1% high and 13% for 53 coordination numbers. No formation energy or thermal conductivity was compared.", "properties": {"density": {"bar": "met", "least_change_taken_as_resolved": "12%"}, "Young's modulus": {"bar": "missed, with an error in a change of 21% (23% among films), against a bar of 11% and 64% for predicting no change", "least_change_taken_as_resolved": "26%"}, "refractive index": {"bar": "missed, with an error in a change of 4.1% among films, against a bar of 3.5% and 19% for predicting no change", "least_change_taken_as_resolved": "7%"}, "dielectric constant κ": {"bar": "missed, with an error in a change of 37% (45% among films), against a bar of 15% and 90% for predicting no change", "least_change_taken_as_resolved": "57%"}, "Tauc gap": {"bar": "missed, with an error in a change of 23%, against a bar of 9% and 39% for predicting no change", "least_change_taken_as_resolved": "26%"}, "mean bond length": {"bar": "missed, with an error in a change of 2.7% among films, against a bar of 2% and 22% for predicting no change", "least_change_taken_as_resolved": "4%"}, "mean coordination number": {"bar": "missed, with an error in a change of 13% (15% among films), against a bar of 10% and 69% for predicting no change", "least_change_taken_as_resolved": "17%"}}}, "known_limit": "In the comparison with measurements, five of nine films with much La or Zr had a calculated κ of 1.6 to 1.8 times the measured one, though two of LaLuO₃ had a third too little. So a rise in κ that comes from adding either may not be real.", "atoms_in_the_cell": {"O": 66, "Ta": 7, "Y": 15, "Zr": 13}, "density_g_per_cm3": 6.222, "youngs_modulus_gpa": 141.272, "mean_coordination": 6.714, "mean_bond_length_angstrom": 2.204, "formation_energy_ev_per_atom": -3.634, "static_dielectric_constant": 22.703, "refractive_index": 2.12, "tauc_gap_ev": 4.883, "bulk_modulus_gpa": 122.159, "shear_modulus_gpa": 54.034, "electronic_dielectric_constant": 4.342, "hse06_gap_between_levels_at_gamma_ev": 4.362, "failures": [], "structure_from_the_learned_potential": {"cubic_cell_side_angstrom": 10.961, "positions_angstrom": {"O": [[3.15, 6.82, 4.883], [5.269, 5.502, 6.062], [8.77, 8.734, 3.956], [0.198, 3.583, 7.979], [8.723, 3.508, 8.642], [6.791, 0.473, 2.429], [8.858, 9.818, 1.435], [4.986, 2.159, 5.394], [7.068, 8.142, 6.563], [8.491, 1.003, 8.057], [0.183, 0.943, 8.133], [7.215, 0.105, 5.173], [9.405, 4.288, 0.539], [7.255, 3.556, 4.958], [1.054, 9.763, 0.328], [6.93, 6.104, 9.845], [1.367, 6.613, 7.528], [4.784, 9.604, 8.336], [1.557, 2.293, 5.038], [4.097, 5.754, 8.607], [1.672, 9.541, 3.254], [10.656, 7.218, 5.554], [3.33, 3.986, 4.797], [7.935, 6.127, 4.91], [5.268, 6.276, 3.239], [4.487, 9.391, 0.24], [3.75, 7.807, 7.0], [3.962, 3.804, 10.798], [6.736, 3.776, 10.907], [3.509, 0.45, 2.39], [2.941, 3.523, 7.399], [1.147, 5.059, 5.45], [5.101, 2.688, 2.522], [5.921, 1.077, 8.368], [5.005, 9.776, 5.85], [5.432, 1.343, 0.208], [10.045, 0.892, 5.37], [6.01, 3.831, 8.399], [4.626, 6.32, 0.176], [10.456, 8.811, 9.269], [5.132, 9.049, 3.246], [1.875, 2.944, 2.117], [3.131, 0.304, 5.324], [9.479, 9.048, 6.946], [10.647, 2.025, 10.62], [2.904, 7.744, 1.852], [8.735, 2.358, 2.597], [7.987, 1.217, 10.892], [7.711, 9.659, 9.517], [10.871, 0.753, 2.639], [2.652, 1.159, 10.69], [8.881, 6.361, 7.25], [10.289, 5.855, 9.202], [9.543, 3.988, 5.929], [10.666, 3.832, 3.343], [3.154, 0.875, 7.693], [7.05, 7.761, 1.367], [1.561, 9.393, 5.953], [8.868, 6.107, 2.537], [9.204, 7.238, 0.182], [7.126, 4.352, 2.381], [2.175, 9.308, 8.449], [1.873, 6.998, 10.375], [10.857, 7.824, 2.047], [1.15, 4.128, 10.432], [1.836, 5.49, 2.76]], "Ta": [[8.961, 8.036, 2.115], [3.284, 2.198, 6.056], [1.564, 4.012, 3.907], [8.737, 7.742, 5.678], [10.301, 4.115, 9.817], [5.269, 4.893, 9.812], [3.365, 9.842, 6.855]], "Y": [[8.44, 7.662, 9.058], [5.249, 7.634, 5.151], [7.301, 4.772, 6.782], [4.321, 0.273, 9.594], [2.556, 5.394, 0.681], [9.758, 0.075, 9.727], [1.054, 0.202, 4.508], [8.681, 0.248, 3.633], [1.741, 2.287, 9.021], [6.884, 10.368, 7.219], [5.397, 4.242, 4.08], [6.823, 10.186, 0.549], [1.444, 7.47, 3.809], [3.707, 7.85, 9.304], [5.237, 0.212, 4.096]], "Zr": [[3.621, 2.086, 1.245], [7.169, 2.243, 9.293], [9.891, 2.024, 6.978], [0.295, 7.977, 10.94], [2.633, 9.772, 1.544], [0.544, 8.491, 7.412], [3.187, 5.7, 6.541], [10.712, 5.387, 6.961], [4.986, 7.617, 1.882], [10.668, 2.4, 1.707], [7.796, 5.545, 0.79], [6.904, 2.359, 1.551], [8.697, 4.389, 3.845]]}}, "structure_relaxed_by_dft": {"cubic_cell_side_angstrom": 10.892, "positions_angstrom": {"O": [[3.191, 6.84, 4.827], [5.272, 5.498, 6.067], [8.745, 8.629, 3.826], [0.219, 3.549, 8.078], [8.582, 3.748, 8.62], [6.856, 0.426, 2.411], [8.88, 9.747, 1.308], [5.044, 2.212, 5.531], [7.105, 8.089, 6.622], [8.557, 1.139, 7.932], [0.317, 0.853, 8.087], [7.308, 0.152, 5.094], [9.057, 4.267, 0.513], [7.248, 3.56, 4.979], [0.762, 9.555, 0.093], [6.747, 6.002, 9.637], [1.373, 6.715, 7.498], [4.783, 9.554, 8.301], [1.491, 2.347, 5.218], [3.984, 5.749, 8.598], [1.269, 9.451, 2.989], [10.639, 7.23, 5.49], [3.333, 3.964, 4.853], [7.919, 6.101, 4.911], [5.311, 6.285, 3.246], [4.341, 9.272, 0.196], [3.798, 7.798, 6.937], [3.708, 3.581, 10.595], [6.517, 3.666, 10.827], [3.212, 0.338, 2.494], [2.912, 3.543, 7.492], [1.221, 5.099, 5.533], [5.058, 2.487, 2.662], [5.956, 1.03, 8.391], [5.082, 9.787, 5.841], [5.32, 1.19, 0.368], [10.196, 0.782, 5.202], [5.902, 3.72, 8.297], [4.786, 5.961, 0.428], [10.286, 8.619, 9.012], [5.211, 9.049, 3.279], [1.96, 2.923, 2.3], [3.211, 0.405, 5.306], [9.45, 9.208, 6.674], [10.476, 2.054, 10.44], [2.857, 7.765, 1.876], [8.738, 2.386, 2.573], [7.909, 1.231, 10.824], [7.712, 9.67, 9.411], [0.026, 0.887, 2.422], [2.535, 0.911, 10.785], [8.952, 6.39, 7.225], [10.42, 5.831, 9.26], [9.594, 3.94, 5.932], [10.609, 3.934, 3.32], [3.181, 0.911, 7.708], [6.933, 7.81, 1.261], [1.716, 9.341, 5.745], [8.586, 6.084, 2.475], [8.969, 7.114, 0.069], [6.966, 4.258, 2.39], [2.153, 9.314, 8.314], [1.964, 6.885, 10.377], [10.769, 7.51, 1.824], [0.901, 4.056, 0.004], [1.905, 5.47, 2.867]], "Ta": [[8.922, 7.946, 1.975], [3.313, 2.261, 6.133], [1.546, 3.993, 3.992], [8.75, 7.742, 5.598], [10.107, 4.077, 9.837], [5.101, 4.719, 9.701], [3.404, 9.846, 6.776]], "Y": [[8.176, 7.614, 8.924], [5.308, 7.614, 5.144], [7.306, 4.772, 6.794], [4.296, 0.253, 9.565], [2.561, 5.315, 0.816], [9.793, 10.851, 9.743], [1.286, 0.28, 4.225], [8.785, 0.208, 3.521], [1.743, 2.287, 9.125], [6.967, 10.371, 7.147], [5.374, 4.228, 4.101], [6.783, 10.115, 0.53], [1.449, 7.467, 3.777], [3.631, 7.844, 9.198], [5.321, 0.298, 4.092]], "Zr": [[3.584, 1.942, 1.352], [7.217, 2.259, 9.189], [10.065, 1.919, 6.803], [0.165, 7.624, 10.616], [2.34, 9.728, 1.325], [0.525, 8.569, 7.213], [3.183, 5.745, 6.5], [10.718, 5.346, 7.029], [4.896, 7.655, 1.924], [10.659, 2.583, 1.616], [7.406, 5.565, 0.785], [6.882, 2.308, 1.551], [8.613, 4.384, 3.795]]}}, "run_times": ["melt and quench on the learned potential PET-MAD-S 1.6 (with VASP's single points, to correct its pressure), 6 runs (98 to 101 atoms): 6,277 to 9,563 s each on 4 vCPUs (AMD EPYC).", "r²SCAN+rVV10 relaxation in VASP, 6 runs (98 to 101 atoms): 315 to 817 s each on 16 vCPUs (AMD EPYC, Intel Xeon).", "r²SCAN response to a field in VASP, 4 runs (98 to 101 atoms): 1,273 to 3,296 s each on 16 vCPUs (AMD EPYC, Intel Xeon).", "r²SCAN+rVV10 force constants in VASP, 4 runs (98 to 101 atoms): 484 to 949 s each on 16 vCPUs (AMD EPYC).", "r²SCAN+rVV10 elastic constants in VASP, 6 runs (98 to 101 atoms): 703 to 3,367 s each on 16 vCPUs (AMD EPYC, Intel Xeon).", "HSE06 levels in VASP, 4 runs (98 to 101 atoms): 220 to 342 s each on 16 vCPUs (AMD EPYC, Intel Xeon).", "r²SCAN optical spectrum in VASP, 4 runs (98 to 101 atoms): 616 to 1,073 s each on 16 vCPUs (AMD EPYC, Intel Xeon)."]}